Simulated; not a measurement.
{"formula": "EuInBr3", "space_group": "Cmcm", "property": "refractive index and optical absorption", "method": {"name": "r²SCAN+rVV10 by independent particles, moved to HSE06's gap, without excitons, local fields, phonons or spin–orbit coupling", "program": "dft", "known_error": "We have no test on magnets, and in our tests on 54 other crystals with direct gaps over 1.2 eV, it missed the refractive index measured below the gap by 3% on average."}, "notes": ["Spin–orbit coupling, which is left out, may change the gap and this spectrum.", "The onsets share the error of HSE06's gap. In our tests on three rock-salt chalcogenides of divalent europium, HSE06's gap was 1 to 1.5 eV narrower than the measured one, and we have no test on its other compounds.", "Coordinates of k are in the reciprocal axes of the conventional cell.", "The remaining notes are on the crystal's structure and ground state.", "r²SCAN can make the volume of a compound of divalent Eu 5% too small.", "r²SCAN puts europium's filled 4f states too high, so the real gap may be much wider than r²SCAN's.", "r²SCAN+rVV10 can choose the wrong magnetic order, or give one to a crystal that really has none."], "caution": "Some of these results are doubtful; see the notes after them.", "values": {"refractive_index_at_long_wavelengths": 1.96, "electronic_permittivity": 3.85, "refractive_index_at_589_nm": 2.04, "refractive_index_at_589_nm_by_polarisation": {"along a": 2.08, "along b": 2.02, "along c": 2.01}, "birefringence_at_long_wavelengths": 0.048, "birefringence_at_589_nm": 0.069, "abbe_number": null, "onset_of_direct_absorption_at_1_per_μm_eV": 2.68, "onset_above_band_gap_eV": 0.15, "onset_of_direct_absorption_at_10_per_μm_eV": 3.29, "direct_absorption_at_589_nm_per_μm": 0, "efficiency_of_an_ideal_solar_cell_0.5_μm_thick_by_direct_absorption_percent": 8.5}, "structure": {"cell": {"a": 4.406, "b": 13.884, "c": 11.041}, "sites": [["Eu", "4a", 0, 0, 0], ["In", "4c", 0, 0.2526, 0.25], ["Br", "4c", 0, 0.9198, 0.25], ["Br", "8f", 0, 0.3589, 0.5532]], "relaxed_in": "r²SCAN+rVV10", "starting_structure": "a calculated one from the Alexandria database"}, "ground_state": {"method": "r²SCAN+rVV10", "program": "dft", "energy_above_hull_meV_per_atom": 42, "magnetic_order": "ferromagnetic", "kind_of_order_is_decided_in_this_method": false}, "notes_on_the_results": {"notes": ["Every transition is moved up by 1.96 eV, which makes the least direct gap 2.53 eV, as in HSE06. That is also its band gap.", "The transition across r²SCAN+rVV10's least direct gap, at the zone-boundary point k = (0, 1, 0), is weak: its Kane energy 2|p|²/m is 0.09 eV, as a mean over polarisations (0.25 along a, 0.00 along b and 0.01 along c). That is summed over the 4 transitions within about 0.03 eV of the lowest. The first transition at that point whose mean Kane energy is 1 eV or more lies 2.77 eV higher.", "Some polarisation reaches 1 per μm at 2.56 eV, and at 3.11 eV all of them do, a spread of 0.55 eV. By axis, it is first reached at 2.56 eV along a, 2.83 eV along b and 3.11 eV along c.", "Up to 10 eV, the mean ε₂, smoothed by 0.1 eV, has peaks of 1.1 at 3.4 eV, 0.70 at 4.7 eV, 5.8 at 6.4 eV and 7.3 at 7.6 eV.", "The mean index rises by 0.0949 from 656 to 486 nm, for an Abbe number of 10.9, which doesn't count, since the crystal absorbs at or near those wavelengths.", "Sunlight (AM1.5G) offers 5.8 mA/cm² above the band gap of 2.53 eV, of which a film 500 nm thick on a mirror, with no reflection at its front, absorbs 4.2. With only the radiative loss of a perfect absorber with that gap, a film's efficiency would be 8.5%. That is as uncertain as the absorption near the edge.", "The shift exceeds the gap that it corrects, so the strength of the absorption near the edge is uncertain. Where that absorption is strong, the index is uncertain too, even at long wavelengths. In a magnet one shift for all transitions is crude, and those within an ion's own shell, which colour many such crystals, are missing. r²SCAN+rVV10 misplaces the f levels of Eu, so the transitions from or to them are unreliable.", "The remaining notes are on the crystal's structure and ground state.", "The magnetic order is undecided, since the lowest states are too close to rank with confidence.", "The gap depends on the order: in r²SCAN+rVV10 and on the same k-points, another state, with opposed spins and no net moment, has a gap that is 0.08 eV wider."]}, "run_times": {"this_property": ["HSE06 single point with band energies (10 atoms, 24 k-points, bands at 4 k-points, spin-polarised): 49 s on 16 vCPUs (Intel Xeon).", "r²SCAN+rVV10 single point with independent-particle optics (10 atoms, 160 k-points, 40-point k-mesh for the optics, 141 bands, k·p interpolation between the k-points, spin-polarised): 2.8 min on 16 vCPUs (Intel Xeon).", "r²SCAN+rVV10 single point with independent-particle optics (10 atoms, 160 k-points, 1 k-point for the optics, 41 empty bands, spin-polarised): 59 s on 16 vCPUs (Intel Xeon).", "Together these used 74 vCPU-minutes."]}}